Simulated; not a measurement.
{"property": "migration barrier, by several methods", "host": "Sc2O3", "host_structure": "bixbyite", "defect": "interstitial Cl", "charge": -1, "unpaired_electrons": 0, "definition": "The highest point of the lowest path that was found on which the guest can travel without end in at least one direction, counted from the defect's lowest form (a form is a relaxed local minimum), at a fixed charge and spin. As for diffusion in equilibrium, the path needn't pass through that form, though a guest that starts there has to get out of it first. The guest may take a host atom's site while that atom stays beside it (within 3.3 Å for the lowest form, unless the path has a lower one, and about 4.7 Å on the way, or 0.3 Å more in the larger cell). It leaves out the energy to form the defect, and any trapping at others. That path is r²SCAN's, for travel in all three dimensions. A rough first look in r²SCAN tried the charges +1 and −1. This one was taken as the lowest of those over part of the gap. It needn't be the stable one at a given Fermi level.", "in_every_method": "The structures are r²SCAN's, in fixed supercells on the host's r²SCAN lattice, and the other methods' values are at those. A method shares the doubts of those that it builds on. There is no zero-point, thermal or spin–orbit term, and the two functionals have no added dispersion term. The values are for supercells with no spin polarisation, and a state with opposite moments on two parts of the defect can be lower. A charged cell has a uniform background, and no correction, which would nearly cancel in a barrier.", "check_against_measurements": "The only measured barriers of interstitials in oxides were of H, Li and He in TiO₂, SnO₂ and In₂O₃. The methods agreed far better with each other than with those. The search can miss a lower form or path, which no later method would mend, and a measured barrier can include trapping or be along a harder direction.", "methods": [{"method": "r²SCAN", "program": "dft", "how": "Plane-wave PAW DFT, on the host's r²SCAN lattice, with the supercell fixed and all atoms free. Forms were relaxed from many starts and joined by climbing-image elastic bands, in r²SCAN at 420 eV, in 80 sites with one mean-value k-point. The search then went on from its low forms and hops in 320 sites with the Γ point. In all it took 90 relaxations and 45 bands in r²SCAN. r²SCAN's barrier is from single points on the deciding structures, at 520 eV with one mean-value k-point. Those runs were made earlier, and aren't among the times below.", "known_error": "It missed 5 measured barriers in oxides by 0.42 eV on average (at worst 1.16 too low).", "doubts": ["Some of these results are doubtful; see the notes after them."], "barrier_eV": 1.77, "notes_on_the_results": {"doubts": ["In r²SCAN a form with the displaced host atom further from the guest, or the host further rearranged, lies up to 0.6 eV below the lowest compact form. It isn't the zero here, so the barrier may be too low by that much, or the defect may break up before it travels."]}}, {"method": "HSE06", "program": "dft", "how": "r²SCAN's value, plus the change from r²SCAN to HSE06 in self-consistent single points, in 80 sites at 520 eV with one mean-value k-point.", "known_error": "It missed 5 measured barriers in oxides by 0.44 eV on average (at worst 1.17 too low).", "barrier_eV": 1.81}, {"method": "RPA+ on r²SCAN's orbitals", "program": "dft", "how": "r²SCAN's value, plus the change from r²SCAN to exact exchange with random-phase correlation and a local short-range correction, evaluated once on r²SCAN's orbitals. That is for the whole cell of 80 sites at 500 eV, without the cores' correlation, at the one k-point (½, ½, 0).", "known_error": "It missed 5 measured barriers in oxides by 0.47 eV on average (at worst 1.16 too low). Another k-point moved its change by up to 0.24 eV in a test with a small gap, and by 0.03 or less in four others.", "barrier_eV": 1.83, "each_run_with_its_scf": ["15.5 minutes on 32 vCPUs, with 20 GiB", "16.9 minutes on 32 vCPUs, with 20 GiB"]}, {"method": "RPA+ on HSE06's orbitals", "program": "dft", "how": "HSE06's value, plus the change from HSE06 to exact exchange with random-phase correlation and a local short-range correction, evaluated once on HSE06's orbitals. That is for the whole cell of 80 sites at 500 eV, without the cores' correlation, at the one k-point (½, ½, 0).", "known_error": "It missed 5 measured barriers in oxides by 0.47 eV on average (at worst 1.16 too low). Other k-points moved its change by up to 0.05 eV in five hops in Si and Ge.", "barrier_eV": 1.85, "each_run_with_its_scf": ["19.2 minutes on 32 vCPUs, with 22 GiB", "19.2 minutes on 32 vCPUs, with 22 GiB"]}, {"method": "CCSD(T) embedded in RPA+", "program": "dft", "how": "The value in RPA+ on HSE06's orbitals, plus the change when coupled cluster with singles, doubles and perturbative triples replaces it for a region around the defect, in the same cell and at the same k-point. It keeps about 8 to 11 virtual natural orbitals for each occupied one, with an MP2 correction for more. The rest of the crystal stays in RPA+.", "known_error": "It missed 5 measured barriers in oxides by 0.46 eV on average (at worst 1.13 too low). A larger region or more virtual orbitals moved it by up to 0.03 eV in five simple closed-shell hops.", "why_null": "It wasn't run, since a region of whole shells, with all the nearest neighbours of the atoms that change, would have over about 48 occupied orbitals, the limit that was set for these machines' memory.", "barrier_eV": null}], "structures": {"about": "r²SCAN's places in the smaller cell, in Å, of the atoms near the change, at the minimum and then at the saddle, where like atoms are paired by nearness. The saddle needn't lie beside the minimum, so the arrows needn't show a single hop, and an atom's periodic image may be nearer to the guest than the place that is shown.", "unit_cell_ang": [[9.835, 0.0, 0.0], [0.0, 9.835, 0.0], [0.0, 0.0, 9.835]], "supercell_ang": [[0.0, 9.835, 0.0], [9.835, 0.0, 0.0], [0.0, 0.0, -9.835]], "atoms": ["Cl 0.00 0.00 0.00 → -0.36 -0.30 0.13", "O -2.34 1.48 -0.08 → -1.62 2.15 -0.56", "O -2.30 -1.04 -0.15 → -2.91 0.07 -0.43", "Sc -3.54 0.21 1.09 → -3.82 0.30 1.23", "Sc -1.58 2.82 1.29 → -1.52 2.93 1.23", "Sc -1.62 0.27 -1.64 → -1.51 0.47 -1.77", "Sc -3.59 -2.34 -1.04 → -3.70 -2.20 -1.12", "Sc -3.76 2.53 -1.16 → -3.60 2.47 -1.16", "Sc -1.07 -2.06 1.24 → -1.00 -2.24 1.48", "Sc 1.54 0.38 1.63 → 1.42 0.42 1.52", "O -4.83 -0.92 -0.15 → -5.03 -1.00 -0.14", "O -3.01 -0.97 -2.51 → -2.93 -1.01 -2.58", "O -2.80 4.00 -0.10 → -2.90 4.15 -0.07", "O -2.39 -3.39 0.51 → -2.47 -3.09 0.37", "Sc 1.27 -1.77 -1.22 → 1.22 -1.77 -1.22", "O -2.42 -1.05 2.39 → -2.48 -1.06 2.27", "O -2.51 1.77 -2.75 → -2.53 1.77 -2.95", "O -0.07 3.93 0.36 → -0.06 4.08 0.41", "O -4.98 1.76 0.34 → -4.99 1.81 0.32", "O 0.26 1.72 -2.27 → 0.32 1.71 -2.36", "O 2.47 -1.03 0.40 → 2.34 -1.02 0.39", "O -2.73 1.63 2.63 → -2.76 1.68 2.49", "O 0.28 -0.91 2.69 → 0.25 -0.93 2.75", "O 2.21 1.72 0.00 → 2.12 1.69 -0.03", "O -0.18 -1.03 -2.64 → -0.15 -1.01 -2.67", "O 0.23 -3.15 -0.10 → 0.21 -3.16 -0.05", "O 0.02 1.80 2.31 → -0.01 1.82 2.26", "Sc 1.20 3.17 -1.14 → 1.08 3.16 -1.13", "O -0.19 4.37 -2.31 → -0.21 4.39 -2.31", "Sc -1.28 5.28 -0.79 → -1.32 5.34 -0.81", "O -5.17 1.35 -2.36 → -5.15 1.32 -2.38", "Sc -0.92 2.84 -3.59 → -0.90 2.85 -3.64"]}, "run_times": ["r²SCAN single point, in the DFT code, 2 runs (81 atoms): 11 s each on 16 vCPUs (AMD EPYC).", "HSE06 single point, in the DFT code, 2 runs (81 atoms): 43 s each on 16 vCPUs (AMD EPYC).", "RPA+ single point on r²SCAN's orbitals, in the DFT code, 2 runs (81 atoms): 933 to 1,019 s each on 32 vCPUs (AMD EPYC).", "RPA+ single point on HSE06's orbitals, in the DFT code, 2 runs (81 atoms): 1,155 s each on 32 vCPUs (AMD EPYC)."]}